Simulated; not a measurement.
{"formula": "ZrNF", "space_group": "R-3m", "property": "band gap", "method": {"name": "HSE06, without phonons or spin–orbit coupling, but for the values that name the coupling", "program": "dft", "known_error": "In our tests on 150 semiconductors to which it gave 1 to 4 eV, HSE06 missed the measured gap by 0.3 eV on average, and was up to about 1 eV too narrow in ionic ones."}, "notes": ["HSE06's band edges were sought on its k-mesh, at points where the ground state's bands lie at or near their edges, and where its own levels pointed to a narrower gap. So a place that symmetry doesn't fix is usually taken from those bands, and is only rough.", "Coordinates of k are in the reciprocal axes of the conventional cell."], "caution": "The crystal's structure or ground state is in some doubt; see the notes after the results.", "values": {"band_gap_eV": 3.19, "gap_type": "direct", "valence_top_at": "near k = (0.33, 0.33, 0)", "conduction_bottom_at": "near k = (0.33, 0.33, 0)", "least_direct_gap_eV": 3.19, "band_gap_with_spin_orbit_eV": 3.19}, "structure": {"cell": {"a": 3.651, "c": 18.371}, "sites": [["Zr", "6c", 0, 0, 0.2362], ["N", "6c", 0, 0, 0.1199], ["F", "6c", 0, 0, 0.3673]], "relaxed_in": "r²SCAN", "starting_structure": "a calculated one from the Alexandria database"}, "ground_state": {"method": "r²SCAN", "program": "dft", "energy_above_hull_meV_per_atom": 40, "band_gap_eV": 2.44, "magnetic_order": "none"}, "notes_on_the_results": {"notes": ["Spin–orbit coupling doesn't change the gap in r²SCAN on this structure, and so is taken not to change HSE06's.", "The remaining notes are on the crystal's structure and ground state.", "The crystal lies 40 meV per atom above another structure of this formula, one from the Materials Project in space group P2_1/c."]}, "run_times": {"this_property": ["HSE06 single point with band energies (6 atoms, 196 k-points, bands at 1 k-point): 10 s on 16 vCPUs (AMD EPYC).", "r²SCAN+SOC single point with band energies (6 atoms, 196 k-points, with a search for the band edges over many further k-points): 6 s on 16 vCPUs (AMD EPYC).", "Together these used 4.3 vCPU-minutes.", "Of these, the runs added for a study of the band edges with spin–orbit coupling (methods run: r²SCAN+SOC) used 96 vCPU-seconds.", "A calculation may also rest on runs that weren't added for it."]}}